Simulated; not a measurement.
{"formula": "PbO2", "space_group": "P4_2/mnm", "property": "relaxed structure and ground state", "method": {"name": "BLYP", "program": "dft", "in_general": "The crystal is relaxed with density functional theory in a plane-wave PAW code, using BLYP, a GGA functional, with spin. DFT starts from a learned potential's guess (PET-MAD or PET-OMat) where that lies near the starting structure, and from the starting structure too where the guess goes far. A few collinear magnetic orders are tried wherever a moment survives, and the relaxation keeps the starting symmetry unless such an order lowers it. All this is at 0 K, for perfectly ordered crystals, without zero-point energy, spin–orbit coupling, a Hubbard U or long-range dispersion forces."}, "values": {"volume_Å3_per_atom": 15.48, "density_g_per_cm3": 8.55, "formation_energy_eV_per_atom": -0.799, "band_gap_eV": 0.0, "magnetic_order": "none"}, "structure": {"cell": {"a": 5.161, "c": 3.486}, "sites": [["Pb", "2a", 0, 0, 0], ["O", "4f", 0.3081, 0.3081, 0]], "relaxed_in": "BLYP", "starting_structure": "a measured one from the Crystallography Open Database", "before_relaxation": {"space_group": "P4_2/mnm", "cell": {"a": 4.958, "c": 3.388}, "sites": [["Pb", "2a", 0, 0, 0], ["O", "4f", 0.3072, 0.3072, 0]]}}, "measured": ["Measured at an unlisted temperature: a = 4.958 Å and c = 3.388 Å (Bolzan et al., Acta Crystallographica B, 1997; COD 9014175). The relaxed volume is 11.5% larger. In the measured cell, the relaxed fractional coordinates put every atom within 0.01 Å of its measured place."], "notes_on_the_results": {"notes": ["Relaxed PbO₂: space group P4_2/mnm, 6 atoms in the primitive cell, 15.48 Å³ per atom, 8.55 g/cm³", "Neighbours: Pb has 6 O (4 at 2.24 and 2 at 2.25 Å) [PbO₆ octahedron, angles 78 to 102°]. O has 3 Pb (2 at 2.24 and 1 at 2.25 Å). The shortest Pb–Pb distance is 3.49 Å.", "Formation energy: −0.799 eV per atom, from fcc Pb (space group Fm-3m) and O₂ molecules.", "Magnetism: no moments survive from a start with parallel spins.", "Band gap (BLYP): none, or under 0.05 eV, as the valence and conduction bands touch or nearly do. The density of states at the Fermi level, averaged over about 0.1 eV, is 0.12 per eV per atom."]}, "run_times": {"this_calculation": ["BLYP single point, 4 runs (6 atoms): from 5 s (175 k-points, spin-polarised) to 10 s (900 k-points) on 4 vCPUs (Intel Xeon), summing to 28 s.", "BLYP relaxation, 2 runs (6 atoms): 8 s (400 k-points, 4 steps) and 9 s (192 k-points, 7 steps) on 4 vCPUs (Intel Xeon).", "BLYP single point with band energies, 4 runs (6 atoms, 448 k-points): from 6 s (bands at 23 k-points) to 17 s (bands at 679 k-points) on 4 vCPUs (Intel Xeon), summing to 39 s.", "Together these used 5.6 vCPU-minutes."]}}